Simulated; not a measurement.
{"formula": "Y3BBi", "space_group": "Pm-3m", "property": "Bader charges", "method": {"name": "r²SCAN+rVV10, with Bader's analysis of the density", "program": "our DFT code", "known_error": "In our tests on over 100 crystals, our DFT code's and VASP's mean charges of an element differed by 0.01 e in the median, and by about 0.3 e at most, in perchlorates, where our DFT code's match a calculation with all the electrons."}, "notes": ["A Bader charge is not an oxidation state: in a salt it's usually smaller, and in an alloy it also counts how the atoms share the space.", "Our own script averages the atoms' charges, and gives any maximum of the density on a bond between two like atoms of a non-metal or metalloid to those atoms.", "Electrons between the atoms, as in an electride, count as an atom's unless the density has a maximum there.", "The values leave out spin–orbit coupling."], "values": {"mean_charges_e": {"Y": 1.49, "B": -2.5, "Bi": -1.97}, "mean_basin_volumes_Å3": {"Y": 18.1, "B": 23.3, "Bi": 48.9}}, "structure": {"cell": {"a": 5.02}, "sites": [["Y", "3c", 0, 0.5, 0.5], ["B", "1b", 0.5, 0.5, 0.5], ["Bi", "1a", 0, 0, 0]], "relaxed_in": "r²SCAN+rVV10", "starting_structure": "a calculated one from the Alexandria database"}, "ground_state": {"method": "r²SCAN+rVV10", "program": "our DFT code", "energy_above_hull_meV_per_atom": 69, "magnetic_order": "none"}, "run_times": {"this_property": ["Our DFT code, r²SCAN+rVV10 single point with Bader charges (5 atoms, 686 k-points): 10 s on 4 vCPUs (Intel Xeon)."]}}